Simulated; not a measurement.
{"formula": "BaSnF6", "space_group": "Fm-3m", "property": "relaxed structure and formation energy", "method": {"name": "r²SCAN", "program": "dft", "known_error": "On oxides and halides in our tests, it missed measured formation enthalpies by 0.07 eV per atom and volumes by 1% on average. Its competing phases and elements may have used any of our builds. Put on one zero, their energies agreed within 0.13 meV per atom in nine of ten, but about one magnetic run in fifty ended in another state."}, "notes": ["A learned potential took the relaxation's first steps, and DFT finished it. No distortion of lower symmetry was looked for, except any that an order of spins or orbitals brings, so the crystal may be unstable against one.", "The values with spin–orbit coupling rest on a further run, with no atom moved. All the others leave it out.", "The hull is built from a list of measured and predicted phases of these elements, in the same method. Most of those were relaxed by a learned potential and then loosely by DFT, which in a few left the potential's cell as it was.", "The formation energy is relative to bcc Ba, grey Sn and F₂ molecules.", "The gap of a halide in r²SCAN is typically 25 to 35% too narrow, by our tests."], "values": {"formation_energy_eV_per_atom": -3.31, "energy_above_hull_meV_per_atom": 60, "cohesive_energy_eV_per_atom": 4.63, "band_gap_eV": 6.82, "gap_is_direct": true, "least_direct_gap_eV": 6.82, "density_g_per_cm3": 3.24, "volume_Å3_per_atom": 23.7, "magnetic_order": "none", "formation_energy_with_spin_orbit_eV_per_atom": -3.306, "band_gap_with_spin_orbit_eV": 6.81, "least_direct_gap_with_spin_orbit_eV": 6.81, "dimensions_of_bonding": 3, "is_polar": false, "nearest_neighbours_Å": {"Sn–F": 1.97, "Ba–F": 2.59}, "neighbours": {"Ba": "6 F at 2.59 Å [BaF₆ octahedron]", "Sn": "6 F at 1.97 Å [SnF₆ octahedron]", "F": "1 Sn at 1.97 Å and 1 Ba at 2.59 Å"}, "lowest_mixture_of_other_formulas": [{"formula": "Ba2SnF8", "space_group": "C2/m", "share_of_atoms": 0.688, "formation_energy_eV_per_atom": -3.557, "structure_is_from": "Alexandria"}, {"formula": "SnF4", "space_group": "I4/mmm", "share_of_atoms": 0.312, "formation_energy_eV_per_atom": -2.623, "structure_is_from": "the Materials Project"}], "energy_above_that_mixture_meV_per_atom": -45}, "structure": {"cell": {"a": 9.119}, "sites": [["Ba", "4a", 0, 0, 0], ["Sn", "4b", 0.5, 0.5, 0.5], ["F", "24e", 0.2837, 0, 0]], "relaxed_in": "r²SCAN", "before_relaxation": {"source": "a calculated one from the Alexandria database", "space_group": "Fm-3m", "cell": {"a": 9.217}, "sites": [["Ba", "4a", 0, 0, 0], ["Sn", "4b", 0.5, 0.5, 0.5], ["F", "24e", 0.2827, 0, 0]]}}, "notes_on_the_results": {"notes": ["Through its 6 F, Ba shares corners with 6 Sn. Through its 6 F, Sn shares corners with 6 Ba.", "The crystal lies 60 meV per atom above another structure of this formula, one from the Materials Project in space group R-3. That structure has a formation energy of −3.370 eV per atom and 14.6 Å³ per atom, and is listed with 8 atoms in its primitive cell. On its own mesh of k-points, that structure's gap is 6.4 eV in r²SCAN. The Materials Project or the COD lists a sample in that space group.", "The relaxed crystal is itself among the listed phases, one built by analogy with a form of CaSnF₆.", "No moments survive from a start with parallel spins.", "The band gap is direct, at Γ."]}, "run_times": {"relaxation_and_ground_state": ["The learned potential PET-MAD, first guess at the structure, which DFT may not use (8 atoms): 12 s on 4 vCPUs (AMD EPYC).", "r²SCAN single point, 3 runs (8 atoms): from 4 s (4×4×4 k-mesh, spin-polarised) to 6 s (3×3×3 k-mesh) on 4 vCPUs, summing to 15 s.", "r²SCAN relaxation (8 atoms, 4×4×4 k-mesh, 5 steps): 5 s on 4 vCPUs (AMD EPYC).", "r²SCAN single point with band energies, 2 runs (8 atoms, 4×4×4 k-mesh): 5 s (bands at 2 k-points) and 11 s (bands at 32 k-points) on 4 vCPUs (Intel Xeon).", "r²SCAN+SOC single point with band energies (8 atoms, 3×3×3 k-mesh, bands at 5 k-points): 10 s on 4 vCPUs (Intel Xeon).", "Together these used 3.9 vCPU-minutes."]}}